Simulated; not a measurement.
{"formula": "MnTi2NbO8", "space_group": "Cmmm", "property": "band gap and magnetic moments under pressure", "method": {"name": "r²SCAN+U (U = 1.7 eV on Mn and 1.4 eV on Ti), from cells of slightly less and more volume with the shape and atoms relaxed, at 0 K", "program": "dft", "known_error": "In our tests of r²SCAN on nine mostly stiff crystals without moments, the gap's dE/d ln V was on average 1.0 eV from the measured one and its dE/dP 7 meV per GPa, though a soft crystal's error per GPa can be many times that, and those tests say nothing of a magnet's slopes."}, "notes": ["The remaining notes are on the crystal's structure and ground state.", "In our tests on oxides, the gap in r²SCAN with a U missed measured ones by 0.5 eV on average, and was about as often too wide as too narrow.", "r²SCAN+U can choose the wrong magnetic order, or give one to a crystal that really has none."], "values": {"gap_slope_with_pressure_meV_per_GPa": -15.4, "gap_slope_with_log_volume_eV": 3.1, "least_direct_gap_slope_with_log_volume_eV": 2.81, "log_moment_slope_with_log_volume": 0.35, "hydrostatic_bulk_modulus_GPa": 202}, "structure": {"cell": {"a": 6.571, "b": 6.671, "c": 5.94}, "sites": [["Mn", "2a", 0, 0, 0], ["Ti", "4l", 0, 0.5, 0.2397], ["Nb", "2d", 0, 0, 0.5], ["O", "4i", 0, 0.3151, 0], ["O", "4j", 0, 0.3041, 0.5], ["O", "8o", 0.1953, 0, 0.2485]], "relaxed_in": "r²SCAN+U (U = 1.7 eV on Mn and 1.4 eV on Ti)", "starting_structure": "a calculated one from the Alexandria database"}, "ground_state": {"method": "r²SCAN+U", "program": "dft", "energy_above_hull_meV_per_atom": 21, "band_gap_eV": 1.42, "magnetic_order": "antiferromagnetic"}, "notes_on_the_results": {"notes": ["With 2% less and more volume (steps of 0.02 in ln V), and the shape and atoms relaxed, in the same magnetic order, the pressure changes by +4.24 and −3.83 GPa, which is a bulk modulus of 202 GPa. Each 1% of volume changes a by 0.39%, b by 0.44% and c by 0.17%.", "The r²SCAN+U gap changes by −64 meV when squeezed and by +60 meV when stretched, so dE/d ln V is 3.10 eV and dE/dP is −15.4 meV per GPa.", "The least direct gap changes by −58 meV when squeezed and by +54 meV when stretched, so its dE/d ln V is 2.81 eV and its dE/dP is −13.9 meV per GPa.", "The integral of the spin density's size, which is 0.35 μB per atom, changes by −0.70% when squeezed and by +0.69% when stretched, so d ln m/d ln V is 0.35."]}, "run_times": {"this_property": ["r²SCAN+U relaxation in a fixed cell, 7 runs (24 atoms, 144 k-points, spin-polarised): from 19 s (2 steps) to 60 s (5 steps) on 16 vCPUs (AMD EPYC), summing to 5.4 min.", "r²SCAN+U single point with band energies, 3 runs (24 atoms, 144 k-points, spin-polarised): from 23 s (bands at 43 k-points) to 30 s (bands at 56 k-points) on 16 vCPUs (AMD EPYC), summing to 79 s.", "Together these used 1.8 vCPU-hours."]}}